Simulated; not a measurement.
{"formula": "La3Mg7Pd4", "space_group": "C2/m", "property": "plasma frequency and Fermi velocity", "method": {"name": "r²SCAN", "program": "The DFT code and BoltzTraP2 26.3.1", "known_error": "In our tests on 28 metals, its plasma frequencies missed the measured ones by 13% in the median and were mostly too high, most of all in the magnets Fe and FeSn, at 1.7 and 2.6 times the measured."}, "notes": ["BoltzTraP2 interpolated the bands from 3692 irreducible k-points. The sums over the Fermi surface are at 300 K, without spin–orbit coupling. The plasma frequency is Drude's, unscreened. All electrons are taken to have one mean free path λ, which isn't calculated. Correlations that make electrons heavier are left out."], "values": {"plasma_frequency_eV": 3.31, "rms_fermi_velocity_1e5_m_per_s": 3.96, "resistivity_times_mean_free_path_1e-16_ohm_m2": 19.2, "lowest_plasma_frequency_eV": 2.32, "highest_plasma_frequency_eV": 4.24, "resistivity_times_mean_free_path_along_best_axis_1e-16_ohm_m2": 12.5, "resistivity_times_mean_free_path_along_worst_axis_1e-16_ohm_m2": 34.0}, "structure": {"cell": {"a": 16.479, "b": 4.353, "c": 10.591, "beta": 123.11}, "sites": [["La", "2a", 0, 0, 0], ["La", "4i", 0.3027, 0, 0.287], ["Mg", "2c", 0, 0, 0.5], ["Mg", "4i", 0.1672, 0, 0.4317], ["Mg", "4i", 0.3214, 0, 0.9893], ["Mg", "4i", 0.4866, 0, 0.7023], ["Pd", "4i", 0.11, 0, 0.8227], ["Pd", "4i", 0.3369, 0, 0.737]], "relaxed_in": "r²SCAN", "starting_structure": "a calculated one from the Alexandria database"}, "ground_state": {"method": "r²SCAN", "program": "dft", "energy_above_hull_meV_per_atom": 39, "magnetic_order": "none"}, "notes_on_the_results": {"notes": ["The plasma frequency is 4.24 eV along b, 3.07 at 17° from the normal to the bc plane and 2.32 at 17° from c, with a root mean square of 3.31. On their own k-mesh, these sums have 0.61 states per eV and atom at the Fermi level.", "The resistivity times λ is 12.5 × 10⁻¹⁶ Ω m² along b, 21.5 at 15° from the normal to the bc plane and 34.0 at 15° from c, with a harmonic mean of 19.2."]}, "run_times": {"this_property": ["r²SCAN single point with band energies, 13 runs (14 atoms, 144 k-points): from 15 s (bands at 69 k-points) to 63 s (bands at 923 k-points) on 16 vCPUs, summing to 9.5 min.", "BoltzTraP2, band interpolation and Boltzmann transport, 4 runs (14 atoms, 9 bands): from 3 s (184 irreducible k-points) to 11 s (1,376 irreducible k-points) on 4 vCPUs (AMD EPYC), summing to 21 s.", "BoltzTraP2, band interpolation and Boltzmann transport (14 atoms, 9 bands, 3,692 irreducible k-points): 33 s on 32 vCPUs (AMD EPYC).", "Together these used 2.8 vCPU-hours."]}}